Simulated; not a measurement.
{"formula": "MnCuGa2", "space_group": "P4/mmm", "property": "magnetic ground state among collinear orders", "method": {"name": "r²SCAN", "program": "dft", "known_error": "On metals of V to Ni other than oxides and halides in our tests, it told rightly whether a magnet has a net moment or is an antiferromagnet in 82 of 96, made strong magnets' net moments 14% too large on average, and gave moments to 13 of 22 that have no magnetic order. Its competing phases and elements may have used any of our builds. Put on one zero, their energies agreed within 0.13 meV per atom in nine of ten, but about one magnetic run in fifty ended in another state."}, "notes": ["The moments are spins alone, and a site's is that within a sphere whose radius is about 0.4 of its atom's shortest bond.", "Moments that are too large can reverse the polarisation's sign, as they do in iron.", "In our tests r²SCAN made most magnetic metals' net moments too large, a few by over half. A weak moment can be several times too large, and even a large one may not be real."], "caution": "Some of these results are doubtful; see the notes after them.", "structure": {"cell": {"a": 3.856, "c": 3.642}, "sites": [["Mn", "1a", 0, 0, 0], ["Cu", "1c", 0.5, 0.5, 0], ["Ga", "2e", 0, 0.5, 0.5]], "relaxed_in": "r²SCAN", "starting_structure": "a calculated one from the Alexandria database"}, "values": {"magnetic_order": "ferromagnetic", "kind_of_order_is_decided_in_this_method": true, "net_moment_μB_per_formula_unit": 3.09, "magnetisation_T": 0.66, "site_moments_μB": {"Mn": 3.36, "Cu": -0.05, "Ga": -0.09}, "spin_polarisation_at_fermi_level_percent": -15, "list_of_orders": [{"order": "parallel spins", "energy_meV_per_magnetic_atom": 0}, {"order": "spins opposed in all of the Mn–Mn pairs at 3.65 Å and all at 3.85 Å", "energy_meV_per_magnetic_atom": 15.9}, {"order": "spins opposed in all of the Mn–Mn pairs at 3.65 Å and 3/4 at 3.85 Å", "energy_meV_per_magnetic_atom": 35}, {"order": "spins opposed in all of the Mn–Mn pairs at 3.65 Å and half at 3.85 Å", "energy_meV_per_magnetic_atom": 78}]}, "ground_state": {"method": "r²SCAN", "program": "dft", "energy_above_hull_meV_per_atom": 32}, "notes_on_the_results": {"notes": ["By their coarse meshes of k-points, the list's energies can be several meV off.", "The polarisation is averaged over about 0.1 eV, and is negative since it favours the minority spin.", "This is the lowest state found from seven collinear starts. The list's distances and energies, per Mn, are from rougher runs with fewer k-points, on the structure relaxed from parallel spins. With the two compared states relaxed and with the full k-points, the best other state lies 5.6 meV per Mn higher. The list leaves out further states, from +119 up.", "The best other state, which lay at +15.9 meV per Mn in the rougher runs, has relaxed into a structure that differs from the ground state's by a strain of up to 2.0%. A start with parallel spins that is relaxed from there reaches no clearly lower form."]}}